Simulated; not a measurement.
{"fragment": "HBr", "formula": "HBr", "face": "TiN(100)", "about": "Part of a network of reactions for the thermal atomic layer deposition of TiN on itself. The slab was cut from the crystal at rev-vdW-DF2's lattice (a = 4.230 Å), and is 6.4 Å thick, with its lowest 50% of atoms held and N and Ti outermost. In rev-vdW-DF2 it had the lowest surface energy of 6 endings with the film's own formula, of 6 low-index faces that aren't polar, each in its smallest cell. In rev-vdW-DF2's tests of this slab with Cl, CO and an adatom, a finer k-mesh than the energies' moved an energy of adsorption by up to 0.03 eV (1.4%), a wider cell (where the site was the same) by 0.010 eV (0.5%), and more held layers by 0.12 eV (6.2%), where the percentages are of those energies' mean size. Its low work function can bring the program's warning of density in the vacuum, but 7.5 Å more vacuum moved the energies of NH₃, NH₂ and Br by under 0.001 eV (0.1% of their binding). Vibrations are taken on a rigid slab, so by the reduced mass the stretch of a bond to one of its N, other than H's, can be a quarter or more too low.", "method": "Plane-wave PAW DFT. rev-vdW-DF2 made the structures and vibrations, from starts that learned potentials proposed, and r²SCAN+rVV10, optB88-vdW and RPBE are single points on those structures. optB88-vdW is close kin to rev-vdW-DF2, so their agreement shows little, and RPBE has no dispersion, so it binds large fragments too weakly. A star marks what is adsorbed. Each fragment is alone in its cell on a clean face, where a film that grows is crowded and rough. Energies are electronic, with no zero-point energy unless they say so. The slab is Ti48N48, with its lowest 48 atoms held, in a cell of 1.07 nm² by 25 Å, with a dipole correction. Its k-mesh is 2×2 shifted for structures and 3×3 for energies, which are extrapolated from a Gaussian smearing of 0.2 eV. Each energy had a search for lower electronic states. rev-vdW-DF2's also tested for a magnet, and the other methods have spin only where it found one. Free molecules and solids were relaxed in rev-vdW-DF2 too, in cells and meshes of their own, and each method has one cutoff for them and the slab. Atoms count as bonded within 1.22 times the sum of their covalent radii plus 0.1 Å, and hollows of different stacking aren't told apart. Wavenumbers are with the slab held still, so by the reduced mass the stretch of a bond to one of its atoms is too low, by up to about half where that atom is much the lighter.", "search": "The learned potential PET-MAD relaxed 32 starts, which were made by docking it at random sites. It then tried 16 changes to the lowest. Another learned potential relaxed 48 more starts. DFT relaxed 6 of the proposed structures.", "known_errors": ["Against 9 binding energies of H, O and small molecules on Ru, Rh and Ir, derived from measurements, the mean absolute error was 0.33 eV (29% of the mean size) in rev-vdW-DF2, 0.49 (43%) in r²SCAN+rVV10, 0.33 (29%) in optB88-vdW and 0.29 (25%) in RPBE. In rev-vdW-DF2, all of them were too strong. RPBE's error is mostly that of NH₃ and two alkanes, which it binds too weakly or not at all. In rev-vdW-DF2, 7 differences between them of over 0.2 eV (0.61 on average) were 25% off, and 100% had the right sign. So rev-vdW-DF2 missed our pass mark (0.2 eV and 25%, with differences under 50% off and 85% right in sign). Trends between faces are barely tested. No measured case had a halogen, a precursor or a large ligand, or was on Mo or a compound.", "A random 75 early fragments were searched again, about three times as hard and from another seed. In rev-vdW-DF2 that found a state over 0.1 eV lower (3% of a mean formation energy) in 6 of them, by at most 0.8 eV. The larger ones among them had had about 50 to 65 starts on PET-MAD, where later ones have 112."], "first_starts_that_became_something_else_on_PET-MAD": {"Br* + H*": 21}, "outcome": "No minimum was found in which it stays whole. In rev-vdW-DF2 the lowest of its starts relaxed to Br* + H*.", "run_times": ["a search for a fragment's poses with the learned potential PET-MAD (98 atoms): 67 s on 16 vCPUs (AMD EPYC).", "relaxations with a learned potential, and not DFT (98 atoms): 8 s on one shared H100.", "rev-vdW-DF2 relaxation of a slab, 7 runs (96 to 98 atoms): 72 to 742 s each on 16 vCPUs (AMD EPYC, Intel Xeon).", "rev-vdW-DF2 single point on a slab, with a search for lower electronic states, 2 runs (96 atoms): 53 to 339 s each on 16 vCPUs (AMD EPYC, Intel Xeon).", "r²SCAN+rVV10 single point on a slab, with a search for lower electronic states (96 atoms): 141 s on 16 vCPUs (AMD EPYC).", "optB88-vdW single point on a slab, with a search for lower electronic states (96 atoms): 53 s on 16 vCPUs (AMD EPYC).", "RPBE single point on a slab, with a search for lower electronic states (96 atoms): 125 s on 16 vCPUs (Intel Xeon)."]}